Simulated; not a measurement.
{"formula": "Ti7GaN2", "space_group": "Fm-3m", "property": "relaxed structure and formation energy", "method": {"name": "r²SCAN", "program": "dft", "known_error": "On compounds other than oxides and halides in our tests, it missed measured formation enthalpies by 0.06 eV per atom and volumes by 1.6% on average. Its competing phases and elements may have used one too. Put on one zero, their energies agreed within 0.13 meV per atom in nine of ten, but about one magnetic run in fifty ended in another state."}, "notes": ["A learned potential took the relaxation's first steps, and DFT finished it. No distortion of lower symmetry was looked for, except any that an order of spins or orbitals brings, so the crystal may be unstable against one.", "The hull is built from a list of measured and predicted phases of these elements, in the same method. Most of those were relaxed by a learned potential and then loosely by DFT, which in a few left the potential's cell as it was.", "In our tests the cohesive energies of 22 transition metals missed by 0.4 eV per atom on average, and a compound carries its elements' errors in proportion.", "The states at the Fermi level are averaged over about 0.1 eV.", "A label such as Ti1 counts that element's sites, in the structure's order.", "The formation energy is relative to ω-Ti (lower in r²SCAN than its usual form), α-Ga and N₂ molecules.", "Our list of phases has no other structure of this formula, so none was compared.", "r²SCAN can give a metal moments that are too large, or that the real one lacks, and can choose the wrong order."], "values": {"formation_energy_eV_per_atom": -0.954, "energy_above_hull_meV_per_atom": 71, "cohesive_energy_eV_per_atom": 5.47, "band_gap_eV": 0.0, "states_at_fermi_level_per_eV_per_atom": 0.74, "unenhanced_sommerfeld_coefficient_mJ_per_K2_per_mol_of_atoms": 1.74, "density_g_per_cm3": 5.11, "volume_Å3_per_atom": 14.07, "magnetic_order": "ferromagnetic", "kind_of_order_is_decided_in_this_method": true, "net_moment_μB_per_formula_unit": 1.54, "dimensions_of_bonding": 3, "is_polar": false, "nearest_neighbours_Å": {"Ti–N": 2.06, "Ti–Ga": 2.92, "Ti–Ti": 2.92}, "neighbours": {"Ti1": "12 Ti at 2.92 Å [cuboctahedron]", "Ti2": "2 N at 2.06 Å (180° apart), 10 Ti at 2.92 Å and 2 Ga at 2.92 Å", "Ga": "12 Ti at 2.92 Å [cuboctahedron]", "N": "6 Ti at 2.06 Å [NTi₆ octahedron]"}, "lowest_mixture_of_other_formulas": [{"formula": "Ti3GaN", "space_group": "Cmcm", "share_of_atoms": 0.5, "formation_energy_eV_per_atom": -1.175, "structure_is_from": "OQMD"}, {"formula": "Ti2N", "space_group": "P4_2/mnm", "share_of_atoms": 0.3, "formation_energy_eV_per_atom": -1.458, "structure_is_from": "the Materials Project"}, {"formula": "Ti", "share_of_atoms": 0.2}], "energy_above_that_mixture_meV_per_atom": 71}, "structure": {"cell": {"a": 8.257}, "sites": [["Ti", "4a", 0, 0, 0], ["Ti", "24d", 0, 0.25, 0.25], ["Ga", "4b", 0.5, 0.5, 0.5], ["N", "8c", 0.25, 0.25, 0.25]], "relaxed_in": "r²SCAN", "before_relaxation": {"source": "a calculated one, made by putting other elements into a structure from the Materials Project or the Crystallography Open Database and relaxing it with the learned potential PET-OMat", "space_group": "Fm-3m", "cell": {"a": 8.28}, "sites": [["Ti", "4a", 0, 0, 0], ["Ti", "24d", 0, 0.25, 0.25], ["Ga", "4b", 0.5, 0.5, 0.5], ["N", "8c", 0.25, 0.25, 0.25]]}}, "run_times": {"relaxation_and_ground_state": ["The learned potential PET-MAD, first guess at the structure, which DFT may not use (10 atoms): 14 s on 4 vCPUs (Intel Xeon).", "r²SCAN single point, 5 runs (10 atoms): from 4 s (6×6×6 k-mesh, light settings) to 29 s (8×8×8 k-mesh, spin-polarised, light settings) on 4 vCPUs, summing to 81 s.", "r²SCAN single point, 3 runs (spin-polarised): from 3 s (20 atoms, 108 k-points, light settings) to 4 s (40 atoms, 128 k-points, light settings) on one H100 GPU, summing to 10 s.", "r²SCAN single point, 2 runs (spin-polarised): 68 s (20 atoms, 512 k-points) and 3.9 min (40 atoms, 256 k-points) on 16 vCPUs (Intel Xeon).", "r²SCAN relaxation (10 atoms, 7×7×7 k-mesh, spin-polarised, 4 steps): 3 s on one H100 GPU.", "r²SCAN single point (20 atoms, 108 k-points, spin-polarised, light settings): 12 s on 16 vCPUs (Intel Xeon 6975P-C).", "r²SCAN single point with band energies (10 atoms, 1,024 k-points, bands at 68 k-points, spin-polarised): 32 s on 4 vCPUs (Intel Xeon Platinum 8259CL).", "Together these used 92 vCPU-minutes and 13 s of an H100."]}}